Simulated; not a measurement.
{"formula": "K2SnO3", "space_group": "Pnma", "property": "Mössbauer parameters", "of": {"nucleus": "119Sn"}, "method": {"name": "r²SCAN", "program": "dft", "known_error": "In our tests its isomer shifts missed 27 measured ones by 0.12 mm/s on average, and its splittings were typically a quarter off, and too large for tin(II)."}, "notes": ["The parameters are for atoms at rest. Velocities are for the γ ray of 23.87 keV. The splitting has the sign of eQVzz, for the excited level's tabulated quadrupole moment Q of −132 mb (Stone, IAEA, INDC(NDS)-0833, 2021).", "The isomer shift is against CaSnO₃ or SnO₂, from the density at the nucleus by a straight line that is fitted to the measured shifts of 27 sites. How well it ranks similar crystals hasn't been tested.", "Spin–orbit coupling is left out, which can move the gradients at and beside Sn. In our tests it moved some heavy elements' by next to nothing, and Bi's in Bi₂Se₃ by over half.", "The remaining notes are on the crystal's structure and ground state.", "The gap in r²SCAN is typically 20 to 30% too narrow, by our tests."], "values": {"sites": {"Sn": {"isomer_shift_mm_per_s": 0.48, "quadrupole_splitting_mm_per_s": 0.7, "Vzz_1e21_V_per_m2": -8.08, "asymmetry": 0.49, "Vzz_axis": "at 17° to its shortest bond (to O)"}}}, "structure": {"cell": {"a": 5.756, "b": 10.344, "c": 7.035}, "sites": [["K", "8d", 0.2334, 0.0879, 0.1135], ["Sn", "4c", 0.2683, 0.25, 0.6602], ["O", "4c", 0.3401, 0.25, 0.392], ["O", "8d", 0.0075, 0.1207, 0.7262]], "relaxed_in": "r²SCAN", "starting_structure": "a measured one from the Crystallography Open Database"}, "ground_state": {"method": "r²SCAN", "program": "dft", "energy_above_hull_meV_per_atom": 0, "magnetic_order": "none"}, "notes_on_the_results": {"notes": ["By Löwdin's projections, Sn's valence shell holds 0.88 s and 1.59 p electrons, of which the p orbital along the axis of Vzz holds 0.53 electrons, and the two across it 0.53 each on average. These counts move charge from anions to cations, so they compare only between sites with like neighbours, and to about 0.03 electron. In our tests an imbalance of under 0.2 electron followed the gradient poorly. In a few test crystals an s electron was worth about +3.6 mm/s of shift, and a p electron −0.4."]}, "run_times": {"this_property": ["r²SCAN single point with electric field gradients (24 atoms, 96 k-points): 9 s on 16 vCPUs (AMD EPYC).", "r²SCAN single point (24 atoms, 96 k-points): 17 s on 16 vCPUs (AMD EPYC).", "Together these used 6.9 vCPU-minutes."]}}